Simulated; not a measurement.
{"formula": "Ba3SrCa2Mo2O12", "space_group": "P-4m2", "property": "infrared spectrum", "method": {"name": "r²SCAN, from the harmonic vibrations at Γ and the Born charges", "program": "dft", "known_error": "In our tests of r²SCAN on 200 measured infrared and Raman lines of 41 crystals, half of the frequencies were within 1.6% and nine in ten within 7%, soft ones worst, but no intensity was compared with a measurement."}, "notes": ["By symmetry, the optical modes are 7A1 + 3B1, seen in Raman spectra alone; 10B2 + 17E, seen in both Raman and infrared spectra; and 3A2, seen in neither.", "Only a few kinds of bond are examined in naming a mode's motion, so it may also stretch others.", "The lines are at their harmonic, transverse frequencies, and a negative one is imaginary. Stability away from Γ wasn't calculated. Intensities are areas, averaged over directions and for a mole of the formula as it's written. A relative one has the largest as 100, and is null where symmetry forbids the line. Brackets give the direction of the field that is absorbed. Only the main shares of the kinetic energy are given.", "The remaining notes are on the crystal's structure and ground state.", "The gap in r²SCAN is typically 20 to 30% too narrow, by our tests."], "caution": "Some of these results are doubtful; see the notes after them.", "values": {"infrared_active_lines": 27, "strongest_line_cm-1": null, "as_calculated_for_the_unstable_structure": {"strongest_line_cm-1": 589, "its_intensity_km_per_mol": 6936, "total_intensity_km_per_mol": 23495, "highest_polar_longitudinal_frequency_cm-1": 812, "lines": [{"frequency_cm-1": -120, "symmetry": "E (⊥ c)", "relative_intensity": 0, "raman_active": true, "kinetic_energy": "O 99%", "motion": "turns MoO₆ groups"}, {"frequency_cm-1": -117, "symmetry": "A2", "relative_intensity": null, "raman_active": false, "kinetic_energy": "O 100%", "motion": "turns MoO₆ groups"}, {"frequency_cm-1": -93, "symmetry": "B1", "relative_intensity": null, "raman_active": true, "kinetic_energy": "O 100%", "motion": "turns MoO₆ groups"}, {"frequency_cm-1": -34, "symmetry": "E (⊥ c)", "relative_intensity": 11, "raman_active": true, "kinetic_energy": "Sr 76%, O 17%"}, {"frequency_cm-1": 49, "symmetry": "B2 (∥ c)", "relative_intensity": 8, "raman_active": true, "kinetic_energy": "Sr 61%, Ba 21%"}, {"frequency_cm-1": 72, "symmetry": "E (⊥ c)", "relative_intensity": 0, "raman_active": true, "kinetic_energy": "Ba 96%"}, {"frequency_cm-1": 78, "symmetry": "B2 (∥ c)", "relative_intensity": 5, "raman_active": true, "kinetic_energy": "Ba 84%"}, {"frequency_cm-1": 82, "symmetry": "E (⊥ c)", "relative_intensity": 14, "raman_active": true, "kinetic_energy": "Ba 76%, O 16%"}, {"frequency_cm-1": 98, "symmetry": "E (⊥ c)", "relative_intensity": 7, "raman_active": true, "kinetic_energy": "Ba 42%, O 28%, Mo 21%"}, {"frequency_cm-1": 100, "symmetry": "B2 (∥ c)", "relative_intensity": 6, "raman_active": true, "kinetic_energy": "Ba 69%, O 15%"}, {"frequency_cm-1": 101, "symmetry": "E (⊥ c)", "relative_intensity": 5, "raman_active": true, "kinetic_energy": "O 37%, Ba 32%, Mo 24%"}, {"frequency_cm-1": 130, "symmetry": "B2 (∥ c)", "relative_intensity": 0, "raman_active": true, "kinetic_energy": "Ba 81%, Sr 18%"}, {"frequency_cm-1": 142, "symmetry": "A1", "relative_intensity": null, "raman_active": true, "kinetic_energy": "Mo 64%, O 20%, Ca 15%", "motion": "shifts MoO₆ groups"}, {"frequency_cm-1": 147, "symmetry": "E (⊥ c)", "relative_intensity": 0, "raman_active": true, "kinetic_energy": "O 92%", "motion": "turns MoO₆ groups"}, {"frequency_cm-1": 159, "symmetry": "A2", "relative_intensity": null, "raman_active": false, "kinetic_energy": "O 100%", "motion": "bends MoO₆ groups"}, {"frequency_cm-1": 161, "symmetry": "E (⊥ c)", "relative_intensity": 0, "raman_active": true, "kinetic_energy": "O 96%", "motion": "bends MoO₆ groups"}, {"frequency_cm-1": 188, "symmetry": "E (⊥ c)", "relative_intensity": 0, "raman_active": true, "kinetic_energy": "O 92%", "motion": "bends MoO₆ groups"}, {"frequency_cm-1": 204, "symmetry": "B1", "relative_intensity": null, "raman_active": true, "kinetic_energy": "O 100%", "motion": "bends MoO₆ groups"}, {"frequency_cm-1": 247, "symmetry": "E (⊥ c)", "relative_intensity": 55, "raman_active": true, "kinetic_energy": "Ca 49%, O 37%"}, {"frequency_cm-1": 249, "symmetry": "B2 (∥ c)", "relative_intensity": 39, "raman_active": true, "kinetic_energy": "Ca 45%, O 38%"}, {"frequency_cm-1": 251, "symmetry": "E (⊥ c)", "relative_intensity": 24, "raman_active": true, "kinetic_energy": "Ca 54%, O 40%"}, {"frequency_cm-1": 259, "symmetry": "A1", "relative_intensity": null, "raman_active": true, "kinetic_energy": "Ca 67%, O 31%"}, {"frequency_cm-1": 340, "symmetry": "E (⊥ c)", "relative_intensity": 8, "raman_active": true, "kinetic_energy": "Mo 47%, Ca 44%"}, {"frequency_cm-1": 341, "symmetry": "B2 (∥ c)", "relative_intensity": 4, "raman_active": true, "kinetic_energy": "Mo 47%, Ca 44%"}, {"frequency_cm-1": 368, "symmetry": "E (⊥ c)", "relative_intensity": 0, "raman_active": true, "kinetic_energy": "O 91%", "motion": "bends MoO₆ groups"}, {"frequency_cm-1": 375, "symmetry": "E (⊥ c)", "relative_intensity": 0, "raman_active": true, "kinetic_energy": "O 39%, Mo 32%, Ca 25%", "motion": "bends MoO₆ groups"}, {"frequency_cm-1": 402, "symmetry": "B2 (∥ c)", "relative_intensity": 0, "raman_active": true, "kinetic_energy": "O 99%", "motion": "bends MoO₆ groups"}, {"frequency_cm-1": 403, "symmetry": "E (⊥ c)", "relative_intensity": 0, "raman_active": true, "kinetic_energy": "O 98%", "motion": "bends MoO₆ groups"}, {"frequency_cm-1": 427, "symmetry": "A1", "relative_intensity": null, "raman_active": true, "kinetic_energy": "O 85%", "motion": "bends MoO₆ groups"}, {"frequency_cm-1": 437, "symmetry": "A1", "relative_intensity": null, "raman_active": true, "kinetic_energy": "O 77%", "motion": "bends MoO₆ groups"}, {"frequency_cm-1": 563, "symmetry": "A1", "relative_intensity": null, "raman_active": true, "kinetic_energy": "O 99%", "motion": "stretches Mo–O antisymmetrically"}, {"frequency_cm-1": 566, "symmetry": "B1", "relative_intensity": null, "raman_active": true, "kinetic_energy": "O 100%", "motion": "stretches Mo–O antisymmetrically"}, {"frequency_cm-1": 572, "symmetry": "A2", "relative_intensity": null, "raman_active": false, "kinetic_energy": "O 100%", "motion": "stretches Mo–O antisymmetrically"}, {"frequency_cm-1": 580, "symmetry": "E (⊥ c)", "relative_intensity": 1, "raman_active": true, "kinetic_energy": "O 92%", "motion": "stretches Mo–O antisymmetrically"}, {"frequency_cm-1": 587, "symmetry": "B2 (∥ c)", "relative_intensity": 49, "raman_active": true, "kinetic_energy": "O 94%", "motion": "stretches Mo–O antisymmetrically"}, {"frequency_cm-1": 589, "symmetry": "E (⊥ c)", "relative_intensity": 100, "raman_active": true, "kinetic_energy": "O 94%", "motion": "stretches Mo–O antisymmetrically"}, {"frequency_cm-1": 609, "symmetry": "A1", "relative_intensity": null, "raman_active": true, "kinetic_energy": "O 88%", "motion": "stretches Mo–O antisymmetrically"}, {"frequency_cm-1": 709, "symmetry": "B2 (∥ c)", "relative_intensity": 2, "raman_active": true, "kinetic_energy": "O 99%", "motion": "stretches Mo–O antisymmetrically"}, {"frequency_cm-1": 811, "symmetry": "B2 (∥ c)", "relative_intensity": 0, "raman_active": true, "kinetic_energy": "O 100%", "motion": "stretches Mo–O symmetrically"}, {"frequency_cm-1": 823, "symmetry": "A1", "relative_intensity": null, "raman_active": true, "kinetic_energy": "O 100%", "motion": "stretches Mo–O symmetrically"}]}}, "structure": {"cell": {"a": 5.909, "c": 8.354}, "sites": [["Ba", "1a", 0, 0, 0], ["Ba", "1b", 0.5, 0.5, 0], ["Ba", "1c", 0.5, 0.5, 0.5], ["Sr", "1d", 0, 0, 0.5], ["Ca", "2g", 0, 0.5, 0.2493], ["Mo", "2g", 0, 0.5, 0.7463], ["O", "2g", 0, 0.5, 0.5184], ["O", "2g", 0, 0.5, 0.9771], ["O", "8l", 0.2281, 0.2693, 0.7462]], "relaxed_in": "r²SCAN", "starting_structure": "a calculated one from the Materials Project"}, "ground_state": {"method": "r²SCAN", "program": "dft", "energy_above_hull_meV_per_atom": 18, "magnetic_order": "none"}, "notes_on_the_results": {"notes": ["No line or strength counts as a value, since the structure is unstable.", "The Born charges, as means over directions and each element's atoms, are 2.75 for Ba, 2.60 for Sr, 3.27 for Ca, 7.14 for Mo and −2.64 for O. A line's dipole needn't follow from the mean Born charges, since their principal values run from −4.31 to −1.69 for O.", "An imaginary frequency means that in r²SCAN the crystal would distort along that vibration. Moving the atoms along the vibration at 120i cm⁻¹ would lower the space group to Pm or C2, or further, depending on how its components are combined."]}, "run_times": {"this_property": ["r²SCAN DFPT Γ-point phonons, permittivity and Born charges with their ground state (20 atoms, 64 k-points, further k-points of its own for the field's response): 74 s on 16 vCPUs (AMD EPYC)."]}}